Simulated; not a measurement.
{"material": "amorphous SiO₂/largely crystalline HfO₂ with an oxide layer of 75% Mo and 25% La", "family": "dipole layers between amorphous silica and largely crystalline hafnia", "design": {"dopant": "Mo", "codopant": "La", "share": 25}, "added_cations_1e14_per_cm2": {"La": 1.81, "Mo": 5.44}, "method": "Learned potentials made this structure. NEP89 quenched the two films, and PET-MAD relaxed them, and then, with every mass set to 25 u, melted the middle of the stack at 5000 K, held it at 3200 K for 4.5 ps, cooled it to 1400 K in 9 ps and then to 100 K, and relaxed it. r²SCAN at 500 eV (PAW, Γ point, dipole correction) then relaxed it for up to 12 steps, towards 0.12 eV/Å. Atoms tagged 0 stayed where the potentials put them, and those tagged 2 moved as one body. The undoped stacks' and crystalline oxides' values were calculated beforehand in the DFT code, with the same PAW files. A threshold shift is the vacuum step of a blank, which is the same stack with a layer of HfO₂, less this stack's.", "check_against_measurements": "This method missed its check: for six elements, differences between mean shifts were 0.32 V off, where 0.25 was allowed and predicting no change gives 0.44. That supports a large change's direction, and not its size. The other quantities are unchecked. No measured shift was compared for Mo.", "limits": "There is no silicon channel, gate metal or fixed charge, and the layer was put at the interface by hand. The potentials have no explicit long-range electrostatics. PET-MAD's energies favour large dipoles more than r²SCAN's do, so it probably exaggerates differences between layers. The slab's free faces can set its gap. The melt's height is fixed by an assumed volume for each oxide, which the added thickness mostly repeats.", "note": "This is one small glass. Its step scatters from glass to glass by 0.6 to 1.2 V, depending on the layer, so only the mean of many is a prediction. A state's shares are as the DFT code divides it among the atoms, and another division would give other shares.", "zero_of_the_shifts": "The blank only adds HfO₂ to HfO₂, which should shift nothing, yet its vacuum step lies 0.26 ± 0.05 V from that of the stack with no layer, for an unknown cause. So the zero of these shifts is unsure by about that much, and those from the blank were mostly more negative than the measured ones.", "threshold_shift_of_all_cells_V": {"mean": -0.326, "standard_error": 0.084, "cells": 125, "mean_from_the_stack_with_no_layer": -0.053}, "r2SCAN": {"vacuum_step_hafnia_less_silica_eV": -0.683, "slab_gap_eV": 2.325, "highest_filled_state_shares": {"O": 0.95, "Si": 0.0, "Hf": 0.05, "La": 0.0, "Mo": 0.0}, "lowest_empty_state_shares": {"O": 0.4, "Si": 0.0, "Hf": 0.01, "La": 0.02, "Mo": 0.57}, "threshold_shift_V": -1.178, "largest_force_left_eV_per_angstrom": 0.422, "dopants": {"La": {"effective_coordination_number": 6.44, "oxygen_bond_angstrom": 2.499, "share_of_its_oxygens_on_Si": 0.2, "share_of_its_oxygens_on_Hf": 0.33}, "Mo": {"effective_coordination_number": 3.95, "oxygen_bond_angstrom": 1.789, "share_of_its_oxygens_on_Si": 0.13, "share_of_its_oxygens_on_Hf": 0.35}}, "Si_O_Si_bridges": 46, "oxygens_on_one_Si": 4, "O_O_bonds": 0}, "structure_from_the_learned_potentials": {"cell_angstrom": [10.5, 10.5, 30.0], "elements": "O O O O Si O Si O O O O O Si O O Si Si Si O Si Si O O O Si O Si O O Si O O O Si O O O O O Si Si O O Si O O O O O Si Si O O O O O O Si Si O Si O O O Si Si O O Si O O Si O Hf Hf O O O O O O O O O O O O Hf O O Hf Hf O O O Hf Hf O O Hf O Hf Hf O Hf Hf Hf Hf O O Hf O Hf O O O O O O O O O O Hf O O O O Hf Hf Hf Hf O O O O Hf O Hf O O Hf O O La La O O O O O Mo O O O O Mo O O O Mo O O O O Mo O O O O O Mo Mo", "tags": "01001111001000010100011011110001001000001110110010001011111100011010110121211222221112211222122211121112112111222212111121112122211212222221211111111111111111111111111111111", "positions_angstrom": [[7.958, 3.794, 7.427], [6.14, 8.56, 9.836], [5.118, 6.359, 5.127], [9.864, 5.05, 5.876], [2.896, 9.746, 9.268], [0.782, 2.798, 9.525], [3.035, 4.603, 10.898], [6.357, 10.236, 11.849], [9.252, 0.925, 7.579], [0.346, 1.408, 5.446], [4.302, 3.725, 11.462], [6.62, 9.999, 7.441], [1.799, 3.466, 8.39], [5.679, 4.941, 7.216], [5.818, 0.955, 5.268], [0.477, 7.852, 12.044], [1.825, 1.175, 6.123], [6.131, 8.683, 11.468], [1.164, 7.209, 6.334], [4.845, 2.131, 5.819], [5.746, 4.946, 5.583], [6.22, 3.602, 9.47], [6.607, 2.369, 11.647], [1.703, 10.051, 6.129], [0.905, 1.321, 10.165], [4.781, 8.111, 12.161], [7.633, 6.214, 11.393], [6.384, 5.188, 11.444], [5.318, 7.782, 7.457], [0.31, 5.913, 6.908], [3.46, 8.271, 5.782], [7.284, 2.454, 15.402], [8.858, 8.914, 8.608], [5.643, 9.071, 8.39], [2.976, 8.808, 10.527], [2.117, 8.838, 8.207], [7.311, 4.863, 5.118], [4.976, 3.59, 5.067], [1.847, 2.175, 7.411], [2.095, 8.552, 6.609], [9.366, 7.453, 9.238], [0.103, 6.675, 13.1], [7.706, 0.659, 9.778], [9.296, 1.217, 5.949], [10.39, 0.881, 14.151], [2.972, 4.053, 9.345], [4.357, 10.012, 8.708], [9.771, 6.56, 7.934], [8.19, 6.542, 9.899], [6.4, 3.652, 7.9], [5.002, 7.804, 5.857], [8.697, 2.614, 5.373], [0.011, 7.59, 10.474], [8.28, 0.032, 5.4], [10.26, 0.247, 9.787], [8.691, 0.812, 12.218], [3.446, 6.184, 10.892], [8.936, 0.038, 8.888], [7.338, 0.942, 11.352], [7.969, 7.248, 16.193], [6.719, 10.214, 5.804], [3.318, 1.574, 5.545], [5.481, 2.404, 7.329], [0.86, 1.251, 11.791], [10.204, 0.429, 12.577], [8.514, 4.124, 5.931], [2.298, 0.675, 9.659], [6.064, 8.851, 5.179], [5.878, 3.7, 11.035], [8.71, 5.475, 12.302], [1.253, 4.799, 7.641], [3.369, 7.658, 11.546], [6.355, 2.392, 23.109], [8.908, 9.198, 20.744], [7.82, 2.39, 24.502], [1.622, 2.142, 15.776], [10.21, 4.09, 21.231], [1.102, 5.893, 23.113], [1.102, 9.397, 23.109], [1.105, 2.396, 23.119], [9.078, 9.406, 22.912], [3.866, 7.646, 24.868], [7.414, 2.449, 19.248], [10.25, 3.976, 14.177], [3.745, 6.997, 15.246], [6.672, 4.138, 24.931], [3.829, 9.407, 22.913], [1.027, 0.624, 19.607], [7.689, 4.158, 21.041], [3.864, 4.144, 24.879], [5.242, 7.641, 23.403], [7.825, 5.89, 24.501], [7.631, 7.598, 21.108], [1.427, 7.645, 24.921], [9.08, 2.394, 22.92], [5.236, 0.643, 23.401], [6.22, 4.149, 19.613], [4.874, 2.485, 19.322], [6.001, 0.958, 17.367], [10.486, 0.646, 23.404], [4.976, 0.724, 21.232], [6.209, 7.551, 19.55], [3.646, 9.419, 20.758], [6.678, 7.641, 24.927], [3.539, 5.902, 20.842], [6.1, 0.82, 19.503], [7.825, 9.394, 24.498], [3.515, 2.416, 20.831], [10.344, 9.395, 19.383], [2.117, 2.385, 19.261], [2.574, 5.893, 24.498], [6.352, 9.392, 23.113], [2.573, 2.394, 24.507], [9.112, 4.145, 24.875], [10.146, 5.904, 19.34], [1.42, 0.643, 24.93], [2.445, 0.638, 21.093], [7.75, 0.38, 20.594], [2.471, 7.72, 20.931], [8.084, 8.236, 18.751], [9.112, 0.642, 24.876], [10.263, 7.601, 21.231], [4.964, 4.148, 21.273], [8.828, 5.883, 20.841], [6.669, 0.643, 24.927], [8.95, 5.003, 17.077], [3.862, 0.646, 24.875], [1.424, 4.147, 24.933], [10.49, 7.646, 23.4], [8.848, 2.378, 20.723], [1.101, 7.68, 19.386], [10.488, 4.142, 23.407], [10.422, 0.554, 17.152], [9.079, 5.896, 22.915], [9.116, 7.647, 24.869], [3.832, 5.891, 22.915], [2.573, 9.398, 24.497], [3.829, 2.398, 22.921], [5.237, 4.139, 23.406], [7.481, 5.839, 19.11], [6.353, 5.889, 23.116], [1.01, 4.162, 19.598], [5.281, 9.423, 19.399], [10.095, 2.506, 19.116], [9.61, 2.954, 16.633], [1.223, 7.147, 15.216], [6.216, 3.916, 17.424], [4.952, 7.641, 21.249], [10.473, 7.411, 17.342], [1.65, 4.531, 11.786], [2.087, 7.802, 12.53], [2.482, 3.635, 16.135], [2.572, 7.488, 17.544], [2.417, 4.125, 21.114], [4.938, 5.877, 19.367], [3.766, 4.902, 17.069], [10.331, 4.562, 12.545], [2.211, 4.704, 14.82], [2.134, 5.83, 19.36], [1.938, 9.521, 15.563], [5.906, 2.49, 16.471], [10.446, 9.325, 12.464], [2.295, 9.539, 19.182], [10.232, 0.745, 21.212], [1.196, 4.185, 17.329], [4.032, 6.703, 16.939], [7.284, 7.682, 12.006], [9.917, 8.936, 15.272], [4.236, 2.717, 15.774], [5.525, 7.494, 17.462], [9.734, 3.31, 11.595], [0.387, 10.316, 15.602], [8.763, 6.77, 17.59]]}, "structure_after_r2SCAN": {"cell_angstrom": [10.5, 10.5, 30.0], "elements": "O O O O Si O Si O O O O O Si O O Si Si Si O Si Si O O O Si O Si O O Si O O O Si O O O O O Si Si O O Si O O O O O Si Si O O O O O O Si Si O Si O O O Si Si O O Si O O Si O Hf Hf O O O O O O O O O O O O Hf O O Hf Hf O O O Hf Hf O O Hf O Hf Hf O Hf Hf Hf Hf O O Hf O Hf O O O O O O O O O O Hf O O O O Hf Hf Hf Hf O O O O Hf O Hf O O Hf O O La La O O O O O Mo O O O O Mo O O O Mo O O O O Mo O O O O O Mo Mo", "tags": "01001111001000010100011011110001001000001110110010001011111100011010110121211222221112211222122211121112112111222212111121112122211212222221211111111111111111111111111111111", "positions_angstrom": [[7.958, 3.794, 7.427], [6.168, 8.571, 9.828], [5.118, 6.359, 5.127], [9.864, 5.05, 5.876], [2.898, 9.756, 9.263], [0.812, 2.787, 9.533], [3.12, 4.584, 10.82], [6.424, 10.216, 11.866], [9.252, 0.925, 7.579], [0.346, 1.408, 5.446], [4.359, 3.703, 11.42], [6.62, 9.999, 7.441], [1.799, 3.466, 8.39], [5.679, 4.941, 7.216], [5.818, 0.955, 5.268], [0.536, 7.777, 12.017], [1.825, 1.175, 6.123], [6.193, 8.672, 11.462], [1.164, 7.209, 6.334], [4.845, 2.131, 5.819], [5.746, 4.946, 5.583], [6.266, 3.587, 9.47], [6.686, 2.351, 11.66], [1.703, 10.051, 6.129], [0.93, 1.312, 10.191], [4.83, 8.092, 12.121], [7.692, 6.188, 11.409], [6.451, 5.153, 11.469], [5.318, 7.782, 7.457], [0.31, 5.913, 6.908], [3.46, 8.271, 5.782], [7.785, 1.932, 14.953], [8.858, 8.914, 8.608], [5.643, 9.071, 8.39], [2.996, 8.801, 10.504], [2.117, 8.838, 8.207], [7.311, 4.863, 5.118], [4.976, 3.59, 5.067], [1.847, 2.175, 7.411], [2.095, 8.552, 6.609], [9.37, 7.446, 9.239], [0.268, 6.553, 13.042], [7.782, 0.654, 9.824], [9.296, 1.217, 5.949], [10.58, 0.666, 14.228], [3.032, 4.026, 9.276], [4.357, 10.012, 8.708], [9.771, 6.56, 7.934], [8.199, 6.53, 9.895], [6.4, 3.652, 7.9], [5.002, 7.804, 5.857], [8.697, 2.614, 5.373], [0.039, 7.536, 10.45], [8.28, 0.032, 5.4], [10.326, 0.22, 9.749], [8.764, 0.759, 12.294], [3.536, 6.167, 10.786], [8.974, 0.034, 8.896], [7.424, 0.92, 11.403], [8.789, 6.802, 15.66], [6.719, 10.214, 5.804], [3.318, 1.574, 5.545], [5.481, 2.404, 7.329], [0.864, 1.222, 11.811], [10.273, 0.35, 12.657], [8.514, 4.124, 5.931], [2.334, 0.686, 9.685], [6.064, 8.851, 5.179], [5.948, 3.673, 11.041], [8.799, 5.477, 12.296], [1.253, 4.799, 7.641], [3.448, 7.628, 11.461], [6.913, 1.852, 22.669], [9.461, 8.692, 20.327], [8.377, 1.849, 24.062], [2.262, 1.667, 15.044], [10.754, 3.549, 20.805], [1.659, 5.352, 22.672], [1.66, 8.856, 22.669], [1.662, 1.855, 22.679], [9.635, 8.865, 22.472], [4.424, 7.106, 24.428], [7.94, 1.908, 18.786], [10.483, 3.825, 14.03], [4.438, 6.42, 14.804], [7.23, 3.598, 24.491], [4.387, 8.866, 22.473], [1.603, 0.053, 19.155], [8.223, 3.594, 20.602], [4.422, 3.604, 24.439], [5.8, 7.1, 22.963], [8.382, 5.349, 24.061], [8.19, 7.091, 20.644], [1.985, 7.105, 24.481], [9.638, 1.853, 22.48], [5.794, 0.102, 22.961], [6.756, 3.609, 19.162], [5.396, 1.943, 18.898], [6.454, 0.452, 16.91], [11.044, 0.105, 22.964], [5.546, 0.175, 20.787], [6.765, 7.007, 19.091], [4.218, 8.858, 20.329], [7.235, 7.1, 24.487], [4.084, 5.356, 20.392], [6.621, 0.282, 19.041], [8.382, 8.854, 24.058], [4.052, 1.877, 20.408], [10.869, 8.859, 18.942], [2.633, 1.854, 18.897], [3.132, 5.352, 24.058], [6.909, 8.851, 22.673], [3.13, 1.853, 24.066], [9.67, 3.604, 24.435], [10.656, 5.358, 18.923], [1.978, 0.102, 24.49], [3.029, 0.072, 20.656], [8.291, -0.16, 20.11], [3.031, 7.159, 20.548], [8.643, 7.679, 18.254], [9.669, 0.102, 24.436], [10.823, 7.07, 20.793], [5.513, 3.638, 20.818], [9.341, 5.327, 20.411], [7.227, 0.102, 24.487], [9.415, 4.483, 16.702], [4.42, 0.105, 24.435], [1.981, 3.606, 24.493], [11.047, 7.105, 22.959], [9.382, 1.837, 20.278], [1.621, 7.127, 19.053], [11.046, 3.602, 22.967], [11.686, 0.21, 17.012], [9.637, 5.355, 22.475], [9.674, 7.106, 24.428], [4.389, 5.35, 22.475], [3.131, 8.857, 24.056], [4.387, 1.857, 22.481], [5.794, 3.598, 22.966], [8.004, 5.299, 18.709], [6.911, 5.348, 22.676], [1.544, 3.622, 19.177], [5.828, 8.874, 18.931], [10.58, 2.046, 18.67], [9.998, 2.452, 16.259], [1.914, 6.931, 14.929], [6.714, 3.373, 16.983], [5.52, 7.08, 20.792], [11.134, 6.826, 16.984], [1.715, 4.514, 11.651], [2.177, 7.738, 12.464], [2.996, 3.206, 15.619], [3.302, 6.994, 17.082], [2.962, 3.605, 20.683], [5.44, 5.352, 18.853], [4.263, 4.322, 16.59], [10.424, 4.514, 12.448], [2.638, 4.375, 14.418], [2.656, 5.306, 18.908], [2.91, 9.376, 15.012], [6.387, 1.974, 15.989], [10.522, 9.255, 12.411], [2.843, 8.937, 18.785], [10.775, 0.207, 20.765], [1.723, 3.516, 16.875], [4.71, 6.126, 16.494], [7.337, 7.665, 12.0], [10.936, 8.785, 15.183], [4.776, 2.256, 15.2], [6.24, 6.882, 16.969], [9.742, 3.315, 11.478], [1.43, 10.211, 15.324], [9.373, 6.277, 17.143]]}, "run_times": ["melt and quench of 2 cells with the learned potential PET-MAD, 64 runs (173 atoms): 2,351 to 5,609 s each on 4 vCPUs (AMD EPYC, Intel Xeon).", "r²SCAN relaxation, 127 runs (173 atoms): 161 to 933 s each on 16 vCPUs (AMD EPYC, Intel Xeon).", "HSE06 single point, 4 runs (173 atoms): 524 to 1,061 s each on 16 vCPUs (AMD EPYC, Intel Xeon)."]}